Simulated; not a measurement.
{"formula": "CrTe", "space_group": "P6_3/mmc", "property": "orbital make-up of the electronic states", "method": {"name": "r²SCAN, with Löwdin's projections of the states", "program": "our DFT code", "known_error": "In our tests on 61 crystals, our DFT code and VASP agreed within 0.05 eV on a centre and 1 point on a share nine times in ten, but another choice of orbitals often changes a share by 10 to 60% of itself, and typically moves a centre by 0.1 eV, or by 0.3 for an early metal's d and 0.7 for a metal's p."}, "notes": ["Our DFT code projects the states on free atoms' orbitals, made orthogonal by Löwdin's method, and our own script averages over energy, so counts and shares are approximate.", "A shell's centre is the mean energy of the middle 80% of its filled states, over all its element's atoms, and its marks are the means around their 10% and 90% points. Its count includes its share of the bonds, so a formally empty shell has one too.", "Energies are from the Fermi level, and states are counted down to −17 eV. A shell may have gaps between its marks, so its centre is a mean and needn't be a level. Weight in a distant band can pull a mark far out, and the centre too.", "Densities of states are of both spins, and are converged to about 5%, except beside narrow peaks and in dips. Those at the Fermi level are averaged over about 0.1 eV, so beside a steep edge they take in its tail.", "The rest of the states lies in shells that aren't named, such as most elements' outer s, or in no orbital, as between the atoms. Most metals' empty p shells aren't projected on, so their neighbours' counts and shares take in part of that weight.", "These states are calculated without spin–orbit coupling, which would split Te 5p.", "The remaining notes are on the crystal's structure and ground state.", "r²SCAN can give a metal moments that are too large, or that the real one lacks, and can choose the wrong order.", "r²SCAN's large moments on Cr made several metals' volumes over 5% too large in our tests.", "r²SCAN puts the magnetic metals Cr, Fe and Co too low in energy beside many of their compounds, so this crystal's energy above the hull may be too high."], "caution": "The crystal's structure or ground state is in some doubt; see the notes after the results.", "structure": {"cell": {"a": 4.127, "c": 6.439}, "sites": [["Cr", "2a", 0, 0, 0], ["Te", "2c", "1/3", "2/3", 0.25]], "relaxed_in": "r²SCAN", "starting_structure": "a calculated one from the Open Quantum Materials Database"}, "values": {"filled_shells": {"Cr 3d": {"electrons_per_atom": 4.9, "centre_eV": -2.23, "lower_mark_eV": -4.3, "upper_mark_eV": -0.9}, "Te 5s": {"electrons_per_atom": 1.8, "centre_eV": -12.1, "lower_mark_eV": -12.8, "upper_mark_eV": -9.2}, "Te 5p": {"electrons_per_atom": 4.6, "centre_eV": -3.83, "lower_mark_eV": -5.6, "upper_mark_eV": -1.8}}, "states_at_the_fermi_level_per_eV_per_atom": 0.38, "mean_states_per_eV_per_atom_in_ranges_from_the_fermi_level": {"−1.5 to 0 eV": 0.48, "−0.3 to 0 eV": 0.3, "0 to 0.3 eV": 0.45, "0 to 1.5 eV": 0.46}, "shares_at_the_fermi_level_percent": {"Cr 3d": 51, "Te 5p": 36, "Te 5s": 5, "the rest": 8}, "states_at_the_fermi_level_per_eV_per_atom_of_its_element": {"Cr 3d": 0.38, "Te 5s": 0.037, "Te 5p": 0.27}}, "ground_state": {"method": "r²SCAN", "program": "our DFT code", "energy_above_hull_meV_per_atom": 30, "magnetic_order": "ferromagnetic"}, "notes_on_the_results": {"notes": ["Within 1.5 eV of the Fermi level the density of states, per eV and atom and averaged over about 0.1 eV, is highest (0.84) at the lower end of that range. Within 1.5 eV of the Fermi level it is lowest (0.27) at −0.10 eV.", "The remaining notes are on the crystal's structure and ground state.", "The Cr ions lie on a symmetry axis and, by a rough count from the net moment, may have their d level partly filled, and no run started from a Jahn–Teller distortion that alternates from ion to ion. So r²SCAN could have missed a gap that needs such a distortion, or an order of the orbitals or charges."]}, "run_times": {"this_property": ["Our DFT code, r²SCAN single point with density of states (4 atoms, 600 k-points, 3,240-point k-mesh for the density of states, spin-polarised): 39 s on 4 vCPUs (AMD EPYC)."]}}